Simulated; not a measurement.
{"formula": "LaRh2Bi2", "space_group": "P2_1/m", "property": "plasma frequency and Fermi velocity", "method": {"name": "r²SCAN", "program": "The DFT code and BoltzTraP2 26.3.1", "known_error": "In our tests on 28 metals, its plasma frequencies missed the measured ones by 13% in the median and were mostly too high, most of all in the magnets Fe and FeSn, at 1.7 and 2.6 times the measured."}, "notes": ["BoltzTraP2 interpolated the bands from 4988 irreducible k-points. The sums over the Fermi surface are at 300 K, without spin–orbit coupling. The plasma frequency is Drude's, unscreened. All electrons are taken to have one mean free path λ, which isn't calculated. Correlations that make electrons heavier are left out."], "caution": "The crystal's structure or ground state is in some doubt; see the notes after the results.", "values": {"plasma_frequency_eV": 3.46, "rms_fermi_velocity_1e5_m_per_s": 4.19, "resistivity_times_mean_free_path_1e-16_ohm_m2": 18.3, "lowest_plasma_frequency_eV": 2.57, "highest_plasma_frequency_eV": 3.9, "resistivity_times_mean_free_path_along_best_axis_1e-16_ohm_m2": 14.8, "resistivity_times_mean_free_path_along_worst_axis_1e-16_ohm_m2": 32.8}, "structure": {"cell": {"a": 4.846, "b": 4.793, "c": 10.235, "beta": 92.8}, "sites": [["La", "2e", 0.2209, 0.25, 0.2381], ["Rh", "2e", 0.2602, 0.25, 0.6226], ["Rh", "2e", 0.8249, 0.25, 0.0089], ["Bi", "2e", 0.3029, 0.25, 0.8813], ["Bi", "2e", 0.7491, 0.25, 0.5005]], "relaxed_in": "r²SCAN", "starting_structure": "a calculated one from the Alexandria database"}, "ground_state": {"method": "r²SCAN", "program": "dft", "energy_above_hull_meV_per_atom": 13, "magnetic_order": "none"}, "notes_on_the_results": {"notes": ["The plasma frequency is 3.90 eV along b, 3.77 at 5° from the normal to the bc plane and 2.57 at 5° from c, with a root mean square of 3.46. On their own k-mesh, these sums have 0.62 states per eV and atom at the Fermi level.", "The resistivity times λ is 14.8 × 10⁻¹⁶ Ω m² along b, 15.2 at 5° from the normal to the bc plane and 32.8 at 5° from c, with a harmonic mean of 18.3.", "The remaining notes are on the crystal's structure and ground state.", "Learned potentials relaxed some other structures of this formula and put them higher, and DFT didn't calculate them, so one may still be lower."]}, "run_times": {"this_property": ["r²SCAN single point with band energies, 13 runs (10 atoms, 196 k-points): from 14 s (bands at 253 k-points) to 46 s (bands at 1,247 k-points) on 16 vCPUs (AMD EPYC), summing to 6.2 min.", "BoltzTraP2, band interpolation and Boltzmann transport, 4 runs (10 atoms, 7 bands): from 4 s (95 irreducible k-points) to 20 s (1,810 irreducible k-points) on 4 vCPUs (AMD EPYC), summing to 33 s.", "BoltzTraP2, band interpolation and Boltzmann transport (10 atoms, 7 bands, 4,988 irreducible k-points): 89 s on 32 vCPUs (AMD EPYC).", "Together these used 2.5 vCPU-hours."]}}